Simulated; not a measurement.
{"formula": "Li8RhO6", "space_group": "R-3", "property": "relaxed structure and formation energy", "method": {"name": "r²SCAN", "program": "dft", "known_error": "On oxides and halides in our tests, it missed measured formation enthalpies by 0.07 eV per atom and volumes by 1% on average. Its competing phases and elements may have used any of our builds. Put on one zero, their energies agreed within 0.13 meV per atom in nine of ten, but about one magnetic run in fifty ended in another state."}, "notes": ["A learned potential took the relaxation's first steps, and DFT finished it. No distortion of lower symmetry was looked for, except any that an order of spins or orbitals brings, so the crystal may be unstable against one.", "The hull is built from a list of measured and predicted phases of these elements, in the same method. Most of those were relaxed by a learned potential and then loosely by DFT, which in a few left the potential's cell as it was.", "In our tests the cohesive energies of 22 transition metals missed by 0.4 eV per atom on average, and a compound carries its elements' errors in proportion.", "A label such as Li1 counts that element's sites, in the structure's order.", "The formation energy is relative to bcc Li, fcc Rh and O₂ molecules.", "Our list of phases has no other structure of this formula, so none was compared.", "Its gap is called direct or indirect in the zone of the magnetic cell, which is twice as large as the crystal's primitive cell and folds its bands.", "The calculation leaves out spin–orbit coupling, which is strong on Rh, and can change or remove the moments, and with them the order and any gap.", "r²SCAN can choose the wrong magnetic order, or give one to a crystal that really has none."], "caution": "Some of these results are doubtful; see the notes after them.", "values": {"formation_energy_eV_per_atom": -1.815, "energy_above_hull_meV_per_atom": 8, "cohesive_energy_eV_per_atom": 4.16, "band_gap_eV": 0.24, "gap_is_direct": true, "least_direct_gap_eV": 0.24, "density_g_per_cm3": 3.41, "volume_Å3_per_atom": 8.26, "magnetic_order": "antiferromagnetic", "kind_of_order_is_decided_in_this_method": true, "net_moment_μB_per_formula_unit": 0.0, "dimensions_of_bonding": 3, "is_polar": false, "nearest_neighbours_Å": {"Li–O": 1.87, "Rh–O": 2.04}, "neighbours": {"Li1": "6 O (3 at 2.11 and 3 at 2.30 Å) [LiO₆ octahedron, angles 82 to 96°]", "Li2": "4 O at 1.87 to 2.03 Å [LiO₄ tetrahedron, angles 99 to 122°]", "Rh": "6 O at 2.04 Å [RhO₆ octahedron]", "O": "6 Li at 1.87 to 2.30 Å and 1 Rh at 2.04 Å"}, "shortest_distances_of_other_pairs_Å": {"Li–Li": 2.32, "Li–Rh": 2.6}, "lowest_mixture_of_other_formulas": [{"formula": "Li2O", "space_group": "Fm-3m", "share_of_atoms": 0.6, "formation_energy_eV_per_atom": -1.982, "structure_is_from": "the Materials Project"}, {"formula": "Li2RhO3", "space_group": "C2/m", "share_of_atoms": 0.4, "formation_energy_eV_per_atom": -1.586, "structure_is_from": "the Materials Project"}], "energy_above_that_mixture_meV_per_atom": 8}, "structure": {"cell": {"a": 5.372, "c": 14.88}, "sites": [["Li", "6c", 0, 0, 0.3407], ["Li", "18f", 0.0172, 0.3178, 0.2161], ["Rh", "3a", 0, 0, 0], ["O", "18f", 0.0104, 0.3151, 0.0795]], "relaxed_in": "r²SCAN", "before_relaxation": {"source": "a calculated one, made by putting other elements into a structure from the Materials Project or the Crystallography Open Database and relaxing it with the learned potential PET-OMat", "space_group": "R-3", "cell": {"a": 5.432, "c": 15.072}, "sites": [["Li", "6c", 0, 0, 0.3414], ["Li", "18f", 0.0163, 0.3169, 0.2167], ["Rh", "3a", 0, 0, 0], ["O", "18f", 0.0111, 0.3152, 0.0793]]}}, "notes_on_the_results": {"notes": ["Through its 6 O, Li1 shares edges with 9 Li and 3 Rh, and corners with 12 Li (Li–O–Li 120 to 162°). Through its 4 O, Li2 shares edges with 5 Li and 1 Rh, and corners with 10 Li (Li–O–Li 100 to 162°) and 2 Rh. Through its 6 O, Rh shares edges with 12 Li, and corners with 12 Li.", "The relaxed crystal is itself among the listed phases, one built by analogy.", "In its magnetic order, a distortion strains the crystal by up to 1.3% and shifts atoms by up to 0.06 Å, which is averaged out in the structure that is given. Before that averaging, Rh has 6 O (4 at 2.02 and 2 at 2.09 Å).", "Without a U, the gap in r²SCAN of a compound with moments on an open d shell can be several times too narrow."]}, "run_times": {"relaxation_and_ground_state": ["The learned potential PET-MAD, first guess at the structure, which DFT may not use (15 atoms): 16 s on 4 vCPUs (AMD EPYC).", "r²SCAN single point, 3 runs (15 atoms): from 9 s (100 k-points, spin-polarised, light settings) to 18 s (320 k-points, light settings) on 4 vCPUs (Intel Xeon), summing to 41 s.", "r²SCAN single point, 13 runs (spin-polarised): from 8 s (15 atoms, 100 k-points, light settings) to 1.8 min (30 atoms, 432 k-points) on 16 vCPUs (Intel Xeon), summing to 6.2 min.", "r²SCAN relaxation, 2 runs (spin-polarised): 18 s (15 atoms, 7×7×7 k-mesh, 6 steps) and 4.3 min (30 atoms, 400 k-points, 15 steps) on 16 vCPUs (Intel Xeon).", "r²SCAN single point with band energies, 3 runs (30 atoms, 400 k-points, spin-polarised): from 62 s (bands at 24 k-points) to 1.9 min (bands at 274 k-points) on 16 vCPUs (Intel Xeon), summing to 4.0 min.", "Together these used 4.0 vCPU-hours."]}}